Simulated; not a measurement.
{"fragment": "CCHCHCHCHCC", "formula": "C7H4", "face": "Ru(10-15)", "about": "Part of a network of reactions for the thermal atomic layer deposition of Ru on itself. The slab was cut from the crystal at rev-vdW-DF2's lattice (a = 2.711, c = 4.276 Å), and is 7.2 Å thick, with its lowest 50% of atoms held. It has narrow (0001) terraces, between steps of both close-packed sorts. In rev-vdW-DF2's tests of this slab with Cl, CO and an adatom, a finer k-mesh than the energies' moved an energy of adsorption by up to 0.01 eV (0.6%), a wider cell (where the site was the same) by 0.01 eV (0.6%), and more held layers by 0.13 eV (7.0%), where the percentages are of those energies' mean size.", "method": "Plane-wave PAW DFT. rev-vdW-DF2 made the structures and vibrations, from starts that learned potentials proposed, and r²SCAN+rVV10, optB88-vdW and RPBE are single points on those structures. optB88-vdW is close kin to rev-vdW-DF2, so their agreement shows little, and RPBE has no dispersion, so it binds large fragments too weakly. A star marks what is adsorbed. Each fragment is alone in its cell on a clean face, where a film that grows is crowded and rough. Energies are electronic, with no zero-point energy unless they say so. The slab is Ru80, with its lowest 40 atoms held, in a cell of 1.35 nm² by 25 Å, with a dipole correction. Its k-mesh is 2×2 shifted for structures and 3×3 for energies, which are extrapolated from a Gaussian smearing of 0.2 eV. Each energy had a search for lower electronic states. rev-vdW-DF2's also tested for a magnet, and the other methods have spin only where it found one. Free molecules and solids were relaxed in rev-vdW-DF2 too, in cells and meshes of their own, and each method has one cutoff for them and the slab. Atoms count as bonded within 1.22 times the sum of their covalent radii plus 0.1 Å, and hollows of different stacking aren't told apart. Wavenumbers are with the slab held still, so by the reduced mass the stretch of a bond to one of its atoms is too low, by up to about half where that atom is much the lighter.", "search": "The learned potential PET-MAD relaxed 112 starts, which were made by docking it at random sites. It then tried 96 changes to the lowest. Another learned potential relaxed 144 more starts. DFT relaxed 5 of the proposed structures.", "known_errors": ["Against 9 binding energies of H, O and small molecules on Ru, Rh and Ir, derived from measurements, the mean absolute error was 0.33 eV (29% of the mean size) in rev-vdW-DF2, 0.49 (43%) in r²SCAN+rVV10, 0.33 (29%) in optB88-vdW and 0.29 (25%) in RPBE. In rev-vdW-DF2, all of them were too strong. RPBE's error is mostly that of NH₃ and two alkanes, which it binds too weakly or not at all. In rev-vdW-DF2, 7 differences between them of over 0.2 eV (0.61 on average) were 25% off, and 100% had the right sign. So rev-vdW-DF2 missed our pass mark (0.2 eV and 25%, with differences under 50% off and 85% right in sign). Trends between faces are barely tested. No measured case had a halogen, a precursor or a large ligand, or was on Mo or a compound.", "A random 75 early fragments were searched again, about three times as hard and from another seed. In rev-vdW-DF2 that found a state over 0.1 eV lower (3% of a mean formation energy) in 6 of them, by at most 0.8 eV. The larger ones among them had had about 50 to 65 starts on PET-MAD, where later ones have 112."], "first_starts_that_became_something_else_on_PET-MAD": {"cyclo[C(C)CCHCHCHCH]*": 3, "cyclo[CCH(CHCC)CHCH]*": 2, "cyclo[CCH(CHCHCC)CH]*": 2, "CCHCCHCHCC* + H*": 1, "others": 4}, "formation_energy_eV": {"reaction": "7 CH4(g) → CCHCHCHCHCC* + 12 H2(g)", "rev-vdW-DF2": 5.85, "r²SCAN+rVV10": 6.61, "optB88-vdW": 6.09, "RPBE": 8.31, "range": "2.46 eV, 37% of their mean size (0.76 eV without RPBE)", "signs": "agree"}, "in_rev-vdW-DF2": {"bonded": "C to 3 Ru (×2); C to 2 Ru; C to 1 Ru (×4)", "bonds_to_the_slab_Å": {"C1–Ru(s)": [2.03, 2.06, 2.09], "C2–Ru(s)": [2.12, 2.15], "C3–Ru(s)": [2.11], "C5–Ru(s)": [2.33], "C7–Ru(s)": [2.28], "C9–Ru(s)": [2.21], "C11–Ru(s)": [1.96, 2.03, 2.12]}, "own_bonds_Å": {"C1–C2": 1.42, "C2–C3": 1.46, "C3–C5": 1.45, "C5–C7": 1.46, "C7–C9": 1.43, "C9–C11": 1.43}, "bader_charge_e": -1.34, "bader_charges_e": {"C1": -0.48, "C2": -0.28, "C3": -0.08, "C5": -0.09, "C7": -0.09, "C9": -0.09, "C11": -0.48}, "work_function_eV": {"clean": 4.87, "with_it": 4.51}, "d_band_centre_of_the_bonded_atoms_when_clean_eV": -1.44, "largest_move_of_a_slab_atom_Å": 0.14, "wavenumbers_cm-1": "169 184 274 293 348 376 378 432 445 485 511 522 548 641 747 773 790 833 858 929 969 1048 1142 1156 1217 1254 1302 1355 1366 3001 3064 3066 3079", "poses_and_their_eV_above_it_on_the_structures_mesh": [["C to 3 Ru (×2); C to 2 Ru; C to 1 Ru (×4)", 0.0], ["C to 3 Ru (×2); C to 2 Ru; C to 1 Ru (×4)", 0.12], ["C to 3 Ru (×2); C to 2 Ru; C to 1 Ru (×4)", 0.32], ["C to 3 Ru (×2); C to 2 Ru; C to 1 Ru (×2)", 0.35], ["C to 3 Ru (×2); C to 1 Ru (×3)", 0.86]], "structure_Å": "C1 0.00 0.00 -0.02; C2 1.12 0.10 0.85; C3 1.48 1.13 1.82; H4 2.17 0.93 2.64; C5 0.91 2.45 1.62; H6 -0.14 2.50 1.30; C7 1.51 3.70 2.07; H8 0.91 4.41 2.64; C9 2.92 3.88 1.91; H10 3.49 4.64 2.45; C11 3.45 3.10 0.83; Ru(s) 0.14 1.45 -1.53; Ru(s) 0.45 -1.34 -1.51; Ru(s) -1.93 -0.19 -0.62; Ru(s) 2.35 1.63 -0.02; Ru(s) 2.66 -1.02 -0.07; Ru(s) 2.02 4.39 -0.04; Ru(s) 4.47 3.24 -0.83"}, "run_times": ["a search for a fragment's poses with the learned potential PET-MAD (91 atoms): 804 s on 16 vCPUs (Intel Xeon).", "relaxations with a learned potential, and not DFT (91 atoms): 36 s on one shared H100.", "rev-vdW-DF2 relaxation of a slab, 6 runs (80 to 91 atoms): 45 to 313 s each on 16 vCPUs (AMD EPYC, Intel Xeon).", "rev-vdW-DF2 single point on a slab, with a search for lower electronic states, 3 runs (80 to 91 atoms): 31 to 459 s each on 16 vCPUs (AMD EPYC).", "r²SCAN+rVV10 single point on a slab, with a search for lower electronic states, 2 runs (80 to 91 atoms): 170 to 311 s each on 16 vCPUs (AMD EPYC).", "optB88-vdW single point on a slab, with a search for lower electronic states, 2 runs (80 to 91 atoms): 45 to 80 s each on 16 vCPUs (AMD EPYC).", "RPBE single point on a slab, with a search for lower electronic states, 2 runs (80 to 91 atoms): 39 to 103 s each on 16 vCPUs (AMD EPYC, Intel Xeon).", "rev-vdW-DF2 force constants of an adsorbate by finite differences in the DFT code, 2 runs (91 atoms): 1,000 to 1,652 s each on 16 vCPUs (Intel Xeon)."]}